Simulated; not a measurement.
{"material": "amorphous Hf₅₃Al₃₉Ta₈ oxide", "family": "amorphous high-κ oxides", "design": {"base": "Hf", "second": "Ta", "second_percent": 8, "third": "Al", "third_percent": 39, "fourth": null, "fourth_percent": 0, "nitrogen": 0}, "nominal_atomic_percent": {"Al": 13.71, "Hf": 18.63, "O": 64.85, "Ta": 2.81}, "method": "One cell of this glass, which learned potentials quenched from the melt and DFT then relaxed. One cell's values scatter about the glass's. Springs kept the hot anions from pairing. So fast a quench leaves more disorder than a real glass has, and the composition may really crystallise or unmix. VASP then calculated the cells in r²SCAN+rVV10 at one k-point, without spin. A cell counts as relaxed if no force is over 0.15 eV/Å. A learned potential proposes how the ions follow a strain or a field, and directions in which it slides are pinned. That can leave one cell's modulus a fifth too high. The moduli are Voigt's averages, an upper bound. Neighbours are counted within 1.32 times the cation's usual distance to its three nearest anions, and their means are over the cations. The mean bond length averages each kind of bond's median. The formation energy is from the elements' crystals and molecules, whose runs had their own cutoff and k-meshes, with no correction. The electrons' responses are plain r²SCAN's. The spectrum is of independent electrons on a finer mesh, with the empty bands raised by HSE06's shift. Tauc's line is fitted where α is 30,000 to 200,000 per cm, and no gap is given where it ends well below the cells' lowest transitions. The index is at 633 nm, from ε∞ in a finite field, with that spectrum's dispersion.", "check_against_measurements": {"summary": "Against measurements on dense films and bulk glasses of oxides and oxynitrides, this method's mean error, and its root-mean-square error in a change, were: density 1% low and 5% (45 cases); Young's modulus 18% low and 21% (29 cases); index 1% high and 3% (34 cases); dielectric constant κ 3% low and 37% (76 cases); Tauc gap 13% low and 23% (31 cases, and 1 with no value). Over amorphous materials of all sorts, they were 1% high and 2% for 50 bond lengths, and 1% high and 13% for 53 coordination numbers. No formation energy or thermal conductivity was compared.", "properties": {"density": {"bar": "met", "least_change_taken_as_resolved": "12%"}, "Young's modulus": {"bar": "missed, with an error in a change of 21% (23% among films), against a bar of 11% and 64% for predicting no change", "least_change_taken_as_resolved": "26%"}, "refractive index": {"bar": "missed, with an error in a change of 4.1% among films, against a bar of 3.5% and 19% for predicting no change", "least_change_taken_as_resolved": "7%"}, "dielectric constant κ": {"bar": "missed, with an error in a change of 37% (45% among films), against a bar of 15% and 90% for predicting no change", "least_change_taken_as_resolved": "57%"}, "Tauc gap": {"bar": "missed, with an error in a change of 23%, against a bar of 9% and 39% for predicting no change", "least_change_taken_as_resolved": "26%"}, "mean bond length": {"bar": "missed, with an error in a change of 2.7% among films, against a bar of 2% and 22% for predicting no change", "least_change_taken_as_resolved": "4%"}, "mean coordination number": {"bar": "missed, with an error in a change of 13% (15% among films), against a bar of 10% and 69% for predicting no change", "least_change_taken_as_resolved": "17%"}}}, "atoms_in_the_cell": {"Al": 13, "Hf": 18, "O": 63, "Ta": 3}, "density_g_per_cm3": 7.669, "youngs_modulus_gpa": 158.576, "mean_coordination": 5.824, "mean_bond_length_angstrom": 2.01, "formation_energy_ev_per_atom": -3.485, "bulk_modulus_gpa": 122.707, "shear_modulus_gpa": 61.721, "failures": [], "structure_from_the_learned_potential": {"cubic_cell_side_angstrom": 10.408, "positions_angstrom": {"Al": [[4.533, 2.606, 5.779], [5.578, 6.219, 4.562], [6.944, 2.779, 0.035], [9.13, 2.562, 2.906], [4.486, 1.075, 9.719], [6.854, 6.965, 1.906], [3.11, 3.622, 10.303], [8.148, 8.104, 4.469], [9.328, 5.719, 3.192], [3.267, 3.753, 3.106], [4.819, 5.435, 0.831], [6.77, 4.446, 6.737], [1.661, 9.38, 0.29]], "Hf": [[1.978, 6.278, 4.979], [1.447, 1.511, 4.841], [4.606, 8.486, 0.333], [6.958, 0.044, 2.091], [9.319, 7.994, 10.066], [1.613, 1.74, 8.116], [9.299, 3.453, 5.682], [6.527, 3.709, 3.187], [7.216, 1.14, 7.803], [6.083, 7.873, 7.519], [7.396, 5.708, 9.612], [10.175, 6.426, 7.13], [5.794, 10.007, 5.186], [3.141, 9.104, 7.678], [9.733, 0.975, 0.369], [1.782, 6.304, 1.638], [3.657, 5.15, 7.705], [3.574, 0.727, 2.263]], "O": [[7.44, 9.667, 3.976], [3.933, 6.022, 5.215], [3.625, 6.792, 1.137], [7.866, 6.737, 3.387], [2.174, 5.077, 3.317], [3.031, 9.407, 1.481], [2.866, 2.187, 6.032], [0.877, 0.218, 9.647], [10.31, 5.486, 1.72], [4.125, 4.97, 9.612], [5.185, 9.111, 8.858], [3.303, 1.865, 0.408], [10.357, 8.26, 8.24], [3.416, 0.611, 8.408], [8.578, 9.586, 0.512], [1.653, 5.464, 6.923], [8.336, 3.921, 9.896], [9.72, 8.215, 3.48], [6.309, 5.739, 7.866], [6.121, 8.56, 1.911], [3.886, 4.068, 1.528], [10.233, 5.489, 4.79], [6.882, 9.713, 6.921], [1.86, 7.586, 3.32], [5.66, 5.765, 2.746], [9.025, 7.979, 6.042], [4.668, 3.263, 4.098], [1.694, 4.709, 0.208], [5.227, 0.452, 3.36], [5.692, 1.355, 6.156], [0.73, 7.872, 0.701], [5.874, 6.794, 0.197], [0.333, 2.399, 6.565], [8.773, 0.947, 2.264], [10.052, 2.802, 1.349], [9.818, 5.863, 9.212], [6.632, 4.858, 5.019], [1.534, 10.32, 6.932], [6.301, 4.416, 0.527], [5.169, 0.133, 0.69], [2.407, 10.315, 3.921], [8.707, 5.089, 6.833], [9.145, 0.337, 7.427], [8.402, 4.27, 2.723], [4.993, 3.898, 6.85], [0.696, 10.267, 1.725], [2.785, 8.577, 9.585], [7.884, 2.574, 4.333], [0.266, 2.72, 9.376], [4.063, 7.129, 7.695], [4.291, 9.158, 6.076], [1.21, 7.859, 6.046], [7.745, 7.627, 8.73], [2.734, 3.309, 8.54], [6.604, 2.187, 1.74], [0.038, 10.272, 4.812], [8.049, 1.424, 9.743], [0.024, 2.732, 4.08], [7.706, 2.89, 6.985], [5.804, 2.077, 9.153], [8.251, 6.726, 0.8], [6.35, 7.664, 5.33], [2.447, 2.223, 3.122]], "Ta": [[10.213, 4.231, 0.031], [10.202, 9.454, 6.668], [0.835, 9.225, 3.298]]}}, "structure_relaxed_by_dft": {"cubic_cell_side_angstrom": 10.346, "positions_angstrom": {"Al": [[4.508, 2.586, 5.736], [5.592, 6.19, 4.55], [6.905, 2.754, 0.026], [9.01, 2.495, 2.905], [4.456, 0.91, 9.552], [6.793, 6.922, 1.885], [3.117, 3.539, 10.215], [8.103, 8.053, 4.443], [9.32, 5.855, 3.227], [3.261, 3.688, 3.1], [4.803, 5.362, 0.861], [6.732, 4.437, 6.712], [1.663, 9.358, 0.26]], "Hf": [[2.03, 6.261, 4.994], [1.397, 1.471, 4.826], [4.585, 8.434, 0.327], [6.944, 0.037, 2.068], [9.276, 7.975, 9.998], [1.584, 1.778, 8.027], [9.165, 3.455, 5.567], [6.495, 3.726, 3.109], [7.125, 1.133, 7.747], [5.989, 7.917, 7.515], [7.344, 5.7, 9.531], [10.123, 6.363, 7.08], [5.762, 9.929, 5.13], [2.909, 8.983, 7.499], [9.677, 0.995, 0.343], [1.778, 6.256, 1.655], [3.706, 5.132, 7.677], [3.536, 0.701, 2.206]], "O": [[7.432, 9.606, 3.945], [3.975, 5.978, 5.305], [3.586, 6.705, 1.063], [7.718, 6.699, 3.4], [2.228, 5.053, 3.331], [3.005, 9.276, 1.499], [2.818, 2.254, 5.947], [0.793, 0.145, 9.505], [10.241, 5.461, 1.718], [4.217, 4.841, 9.573], [5.303, 9.264, 8.909], [3.218, 1.762, 0.302], [10.322, 8.223, 8.164], [3.315, 0.581, 8.236], [8.479, 9.53, 0.506], [1.683, 5.479, 6.928], [8.263, 3.905, 9.744], [9.716, 7.905, 3.398], [6.197, 5.74, 7.813], [6.058, 8.506, 1.905], [3.899, 3.941, 1.518], [10.252, 5.535, 4.852], [6.898, 9.647, 6.836], [1.898, 7.536, 3.336], [5.554, 5.756, 2.737], [9.033, 7.903, 5.965], [4.678, 3.243, 4.07], [1.704, 4.639, 0.238], [5.164, 0.438, 3.349], [5.619, 1.308, 6.14], [0.745, 7.858, 0.738], [5.833, 6.743, 0.178], [0.282, 2.464, 6.509], [8.791, 0.854, 2.267], [9.818, 2.833, 1.331], [9.775, 5.854, 9.172], [6.617, 4.82, 4.995], [1.448, 0.057, 6.719], [6.366, 4.402, 0.71], [5.101, 0.162, 0.742], [2.341, 10.189, 3.892], [8.611, 5.084, 6.817], [9.076, 0.394, 7.371], [8.438, 4.3, 2.977], [4.995, 3.838, 6.83], [0.744, 10.275, 1.659], [2.807, 8.629, 9.486], [7.748, 2.444, 4.274], [0.279, 2.669, 9.38], [4.027, 7.152, 7.801], [4.309, 9.072, 6.142], [1.398, 7.92, 6.114], [7.724, 7.581, 8.656], [2.692, 3.355, 8.444], [6.666, 2.154, 1.733], [10.288, 10.103, 4.692], [7.984, 1.407, 9.674], [10.337, 2.662, 4.039], [7.646, 2.869, 6.92], [5.728, 2.062, 9.112], [8.21, 6.702, 0.799], [6.317, 7.65, 5.323], [2.424, 2.175, 3.114]], "Ta": [[10.142, 4.233, 0.038], [10.096, 9.431, 6.614], [0.82, 9.143, 3.201]]}}, "run_times": ["melt and quench on the learned potential PET-MAD-S 1.6 (with VASP's single points, to correct its pressure), 6 runs (96 to 99 atoms): 7,318 to 7,772 s each on 4 vCPUs (AMD EPYC).", "r²SCAN+rVV10 relaxation in VASP, 6 runs (96 to 99 atoms): 387 to 866 s each on 16 vCPUs (AMD EPYC, Intel Xeon).", "r²SCAN response to a field in VASP, 4 runs (97 to 99 atoms): 1,271 to 2,284 s each on 16 vCPUs (AMD EPYC).", "r²SCAN+rVV10 force constants in VASP, 4 runs (97 to 99 atoms): 523 to 654 s each on 16 vCPUs (AMD EPYC).", "r²SCAN+rVV10 elastic constants in VASP, 6 runs (96 to 99 atoms): 820 to 1,415 s each on 16 vCPUs (AMD EPYC, Intel Xeon).", "HSE06 levels in VASP, 4 runs (97 to 99 atoms): 183 to 294 s each on 16 vCPUs (AMD EPYC).", "r²SCAN optical spectrum in VASP, 4 runs (97 to 99 atoms): 553 to 834 s each on 16 vCPUs (AMD EPYC)."]}